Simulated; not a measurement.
{"formula": "MgBe2Br6", "space_group": "C2/c", "property": "effective masses", "method": {"name": "r²SCAN+rVV10 without spin–orbit coupling or phonons, as the bare bands' conductivity masses, averaged over each edge's carriers at 300 K", "program": "The DFT code and BoltzTraP2 26.3.1", "known_error": "We have no test on bands as narrow as its holes', whose masses depend strongly on the functional, and whose real carriers often hop as small polarons, while in our tests the electrons' masses of 12 semiconductors were 8% off HSE06's."}, "notes": ["A carrier's mass is the harmonic mean over directions.", "The distance to the next band is the least at one k-point, among the states within 0.1 eV of the edge.", "Coordinates of k are in the reciprocal axes of the conventional cell.", "The remaining notes are on the crystal's structure and ground state.", "The gap of a halide in r²SCAN+rVV10 is typically 25 to 35% too narrow, by our tests."], "structure": {"cell": {"a": 13.276, "b": 12.895, "c": 6.18, "beta": 114.12}, "sites": [["Mg", "4e", 0, 0.2027, 0.25], ["Be", "8f", 0.2082, 0.4215, 0.301], ["Br", "8f", 0.1152, 0.0915, 0.6013], ["Br", "8f", 0.1249, 0.2871, 0.088], ["Br", "8f", 0.1546, 0.4333, 0.5913]], "relaxed_in": "r²SCAN+rVV10", "starting_structure": "a calculated one from the Alexandria database"}, "values": {"electron_mass_mₑ": 0.39, "electron_masses_by_direction_mₑ": {"at 11° from the normal to the bc plane": 0.34, "along b": 0.36, "at 11° from c": 0.5}, "electron_density_of_states_mass_mₑ": 0.38, "effective_density_of_conduction_states_at_300_K_per_cm3": 6e+18, "conduction_bottom_at": "Γ", "distance_to_the_next_conduction_band_eV": 1.06, "hole_mass_mₑ": 3.1, "hole_masses_by_direction_mₑ": {"at 2° from the normal to the bc plane": 1.8, "along b": 3.9, "at 2° from c": 5.6}, "hole_density_of_states_mass_mₑ": 4.5, "effective_density_of_valence_states_at_300_K_per_cm3": 2.4e+20, "valence_top_at": "near k = (0.65, 0, −0.26)", "distance_to_the_next_valence_band_eV": 0.0}, "ground_state": {"method": "r²SCAN+rVV10", "program": "dft", "energy_above_hull_meV_per_atom": 48, "magnetic_order": "none"}, "run_times": {"this_property": ["r²SCAN+rVV10 single point with band energies, 6 runs (18 atoms, 24 k-points): from 12 s (bands at 267 k-points) to 32 s (bands at 320 k-points) on 16 vCPUs, summing to 2.3 min.", "r²SCAN+rVV10 single point with band energies (18 atoms, 24 k-points, bands at 1 k-point): 9 s on 4 vCPUs (Intel Xeon).", "BoltzTraP2, band interpolation and Boltzmann transport (18 atoms, 9 bands, 639 irreducible k-points): 19 s on 4 vCPUs (AMD EPYC).", "Together these used 38 vCPU-minutes."]}}